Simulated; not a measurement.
{"step": "CH3NH2* → CH3NH* + H*", "face": "CoSi(100)", "about": "Part of a network of reactions for the thermal atomic layer deposition of CoSi on itself. The slab was cut from the crystal at rev-vdW-DF2's lattice (a = 4.419 Å), and is 7.5 Å thick, with its lowest 50% of atoms held and Co and Si outermost. In rev-vdW-DF2 it had the lowest surface energy, by only 1 to 3%, of 29 endings of 6 low-index faces that aren't polar, each in its smallest cell, at chemical potentials midway between those of the film's equilibria with its two neighbouring solids. In rev-vdW-DF2's tests of this slab with Cl, CO and an adatom, a finer k-mesh than the energies' moved an energy of adsorption by up to 0.008 eV (0.5%), a wider cell (where the site was the same) by 0.005 eV (0.3%), and more held layers by 0.01 eV (0.7%), where the percentages are of those energies' mean size. The clean slab has no moment in rev-vdW-DF2, but r²SCAN+rVV10 has a magnetic state that is 20 meV an atom lower, which isn't used.", "method": "Plane-wave PAW DFT in our DFT code. rev-vdW-DF2 made the structures and vibrations, from starts that learned potentials proposed, and r²SCAN+rVV10, optB88-vdW and RPBE are single points on those structures. optB88-vdW is close kin to rev-vdW-DF2, so their agreement shows little, and RPBE has no dispersion, so it binds large fragments too weakly. A star marks what is adsorbed. Each fragment is alone in its cell on a clean face, where a film that grows is crowded and rough. Energies are electronic, with no zero-point energy unless they say so. The slab is Co48Si48, with its lowest 48 atoms held, in a cell of 1.17 nm² by 25 Å, with a dipole correction. Its k-mesh is 2×2 shifted for structures and 3×3 for energies, which are extrapolated from a Gaussian smearing of 0.2 eV. Each energy had a search for lower electronic states. rev-vdW-DF2's also tested for a magnet, and the other methods have spin only where it found one. Wavenumbers are with the slab held still, so by the reduced mass the stretch of a bond to one of its atoms is too low, by up to about half where that atom is much the lighter. Reactants and products are each at their lowest found, and apart, from runs that aren't among those timed here. Free molecules and solids were relaxed in rev-vdW-DF2 too, in cells and meshes of their own, and each method has one cutoff for them and the slab. Atoms count as bonded within 1.22 times the sum of their covalent radii plus 0.1 Å, and hollows of different stacking aren't told apart.", "search": "The learned potential PET-MAD began 18 scans and 40 guesses with the bonds half made, and refined the lowest, which it also tried at 24 other places. Another learned potential climbed from 32 copies of the lowest tops. DFT tried 3 of the lowest paths, and a lower one may exist. Moves between sites and conformers are taken to be faster than the step. One calculator jumped between all these structures, which is the likely cause of any warning on its trajectory's energy.", "known_errors": ["Against 15 barriers of small molecules on Ru, Rh, Ir and NiAl, derived from measurements (three are those of functionals that match molecular beams, one of them RPBE), the mean absolute error was 0.41 eV (46% of the mean size) in rev-vdW-DF2, 0.50 (55%) in r²SCAN+rVV10, 0.35 (39%) in optB88-vdW and 0.16 (18%) in RPBE. On average rev-vdW-DF2 put the 7 from the gas 0.56 eV (77%) too low, the 5 splittings on the surface 0.29 eV (31%) too low and the 3 recombinations 0.28 eV (22%) too high. In rev-vdW-DF2, 29 differences between them of over 0.2 eV (0.87 on average) were 58% off, and 86% had the right sign. So rev-vdW-DF2 missed our pass mark (0.2 eV and 25%, with differences under 50% off and 85% right in sign). RPBE met it. Trends between faces are barely tested. No measured case had a halogen, a precursor or a large ligand, or was on Mo or a silicide.", "A random 162 steps were searched again on PET-MAD alone, about three times as hard and from another seed. In rev-vdW-DF2 its top was over 0.1 eV lower (about 14% of a typical barrier) in 24, and that much higher in 11. Only 10 of the lower ones were converged saddles that lead to the products, and those were at most 0.5 eV lower.", "As a test of the program alone, VASP made r²SCAN+rVV10 single points on the same structures for 1099 steps of smaller fragments without spin. Its barriers differed from our DFT code's by a mean 0.004 eV (0.6% of their mean size), and by at most 0.03."], "outcome": "The top is a saddle that was converged on DFT's forces, with a negative curvature along its mode. DFT relaxations from its two sides gave the structures before and after it. Those could stop at 0.05 eV/Å, so either may be a shelf and no true minimum.", "top_above_the_reactants_eV": {"rev-vdW-DF2": 1.13, "r²SCAN+rVV10": 1.19, "optB88-vdW": 1.19, "RPBE": 1.31, "range": "0.18 eV, 15% of their mean size (0.06 eV without RPBE)"}, "top_above_the_free_molecule_eV": {"rev-vdW-DF2": -0.31, "r²SCAN+rVV10": -0.41, "optB88-vdW": -0.26, "RPBE": 0.48, "range": "0.89 eV, 244% of their mean size (0.15 eV without RPBE)", "signs": "differ, but only by RPBE's"}, "reaction_energy_eV": {"rev-vdW-DF2": 0.06, "r²SCAN+rVV10": 0.06, "optB88-vdW": 0.07, "RPBE": 0.19, "range": "0.13 eV, of values near zero (0.01 eV without RPBE)", "signs": "agree"}, "rates": {"about": "By transition-state theory, at kT/h over the highest in free energy of the top and the two sides, with no tunnelling, diffusion or count of equivalent paths. Where two fragments meet, a constant is per site, and is to be multiplied by both coverages. The adsorbate's atoms vibrate harmonically on a rigid slab, with imaginary modes and those under 50 cm⁻¹ raised to that, which understates the entropy of what is loosely bound.", "°C": [200, 300, 400], "forward": {"rev-vdW-DF2_zero_point_change_to_the_top_eV": -0.18, "rev-vdW-DF2_prefactor_over_the_top_at_300_°C_per_s": "2.8e+12", "log10_rate_constant_per_s": {"rev-vdW-DF2": [2.2, 4.0, 5.3], "r²SCAN+rVV10": [1.6, 3.5, 4.9], "optB88-vdW": [1.6, 3.6, 4.9], "RPBE": [0.4, 2.5, 4.1], "range": [1.8, 1.5, 1.2], "range_without_RPBE": [0.6, 0.5, 0.4]}}, "backward": {"rev-vdW-DF2_zero_point_change_to_the_top_eV": -0.02, "rev-vdW-DF2_prefactor_over_the_top_at_300_°C_per_s": "1.3e+13", "log10_rate_constant_per_s": {"rev-vdW-DF2": [1.8, 3.8, 5.3], "r²SCAN+rVV10": [1.2, 3.3, 4.8], "optB88-vdW": [1.3, 3.4, 4.9], "RPBE": [1.3, 3.4, 4.9], "range": [0.6, 0.5, 0.5], "range_without_RPBE": [0.6, 0.5, 0.5]}}, "from_the_gas": {"about": "Of an ideal gas that is trapped at every collision, and then either leaves or takes this step, on 15 sites a nm².", "collisions_per_site_and_s_at_10_Pa": [14000.0, 13000.0, 12000.0], "log10_chance_per_collision": {"rev-vdW-DF2": [-0.4, -0.9, -1.3], "r²SCAN+rVV10": [-0.1, -0.3, -0.6], "optB88-vdW": [-0.8, -1.3, -1.6], "RPBE": [-8.7, -7.8, -7.2], "range": [8.6, 7.5, 6.6], "range_without_RPBE": [0.7, 1.0, 1.0]}}}, "in_rev-vdW-DF2": {"apart": {"CH3NH2*": "N to 1 Co", "CH3NH*": "N to 1 Co and 1 Si", "H*": "H to 1 Co and 1 Si"}, "along_the_path": {"before": {"eV_against_the_top_on_the_structures_mesh": -0.67, "parting_N5–H7_Å": 1.03, "bonded": "N to 1 Si"}, "top": {"eV_against_the_top_on_the_structures_mesh": 0.0, "parting_N5–H7_Å": 1.34, "bonded": "N to 1 Co and 1 Si; H to 1 Co"}, "after": {"eV_against_the_top_on_the_structures_mesh": -0.94, "parting_N5–H7_Å": 2.46, "bonded": "N to 1 Co and 1 Si; H to 1 Co"}}, "at_the_top": {"bonds_to_the_slab_Å": {"N5–Si(s)": [1.96], "N5–Co(s)": [2.15], "H7–Co(s)": [1.57]}, "own_bonds_Å": {"C1–H2": 1.1, "C1–H3": 1.1, "C1–H4": 1.1, "C1–N5": 1.49, "N5–H6": 1.03, "N5–H7": 1.34}, "bader_charge_e": -0.28, "bader_charges_e": {"C1": 0.29, "H2": 0.03, "H3": 0.02, "H4": 0.04, "N5": -1.18, "H6": 0.39, "H7": 0.13}, "work_function_eV": {"clean": 4.79, "with_it": 4.02}, "d_band_centre_of_the_bonded_atoms_when_clean_eV": -1.05, "largest_move_of_a_slab_atom_Å": 0.11, "wavenumbers_cm-1": "976i 103 115 158 262 282 481 578 975 1015 1106 1117 1299 1394 1431 1433 1766 2934 3010 3027 3339", "structure_Å": "C1 0.00 0.00 2.61; H2 0.46 -0.89 3.06; H3 -0.28 0.72 3.40; H4 -0.90 -0.31 2.07; N5 0.95 0.61 1.65; H6 1.84 0.85 2.12; H7 0.50 1.87 1.54; Si(s) 1.52 -0.33 0.03; Co(s) 0.45 1.86 -0.03"}}, "notes": ["No barrier was sought between the gas and its adsorbed state."], "run_times": ["a search for a fragment's poses with the learned potential PET-MAD (103 atoms): 256 s on 16 vCPUs (AMD EPYC).", "a search for a step's saddles with the learned potential PET-MAD (103 atoms): 679 s on 16 vCPUs (AMD EPYC).", "rev-vdW-DF2 search for a saddle and its ends in our DFT code, with the learned potential PET-MAD choosing the steps, 2 runs (103 atoms): 695 to 1,234 s each on 16 vCPUs (AMD EPYC).", "rev-vdW-DF2 relaxation of a slab in our DFT code (96 atoms): 26 s on 16 vCPUs (AMD EPYC).", "rev-vdW-DF2 single point on a slab in our DFT code, with a search for lower electronic states, 3 runs (96 to 103 atoms): 18 to 626 s each on 16 vCPUs (AMD EPYC).", "r²SCAN+rVV10 single point on a slab in our DFT code, with a search for lower electronic states, 2 runs (96 to 103 atoms): 173 to 240 s each on 16 vCPUs (AMD EPYC).", "optB88-vdW single point on a slab in our DFT code, with a search for lower electronic states, 2 runs (96 to 103 atoms): 42 to 93 s each on 16 vCPUs (AMD EPYC).", "RPBE single point on a slab in our DFT code, with a search for lower electronic states, 2 runs (96 to 103 atoms): 36 to 63 s each on 16 vCPUs (AMD EPYC).", "searches for saddles and their ends with a learned potential, and not DFT (103 atoms): 26 s on one shared H100.", "rev-vdW-DF2 force constants of an adsorbate by finite differences in our DFT code, 2 runs (103 atoms): 406 to 913 s each on 16 vCPUs (AMD EPYC, Intel Xeon)."]}